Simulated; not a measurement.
{"formula": "CoRu3", "space_group": "P-6m2", "property": "dilute substitutional solute", "of": {"solute": "Cu"}, "method": {"name": "r²SCAN supercell, relaxed in a fixed cell and corrected for its strain", "program": "our DFT code", "known_error": "In pure non-magnetic metals, plain r²SCAN missed 22 measured heats of solution by 0.13 eV on average and up to 0.5, 32 changes of volume by 0.6 Å³ and up to 3.8, with transition metals' the worst, and 18 bindings with a vacancy by 0.07 eV and up to 0.2, and all three heats at saturation were 0.3 to 0.7 eV too high; no compound was checked; no magnet was checked in this functional."}, "notes": ["One atom of Cu took the place of one of Co or Ru in a ferromagnetic supercell of 48 atoms that repeats every 9.3 Å, and the atoms were relaxed in the fixed cell. Each of three unlike sites was calculated.", "No site between the atoms was calculated. Each relaxation kept its starting symmetry, so a lower form with less would have been missed. Zero-point motion and the entropy of vibrations are left out.", "An element's sites are numbered in the order in which the structure lists them.", "The remaining notes are on the crystal's structure and ground state.", "r²SCAN puts the magnetic metals Cr, Fe and Co too low in energy beside many of their compounds, so one that has been made can seem unstable, most of all where that element is among its competing phases.", "r²SCAN can give a metal moments that are too large, or that the real one lacks, and can choose the wrong order."], "values": {"replaces": "Co", "heat_of_solution_from_its_element_eV": 0.23, "chemical_potential_of_the_replaced_atom_for_that_heat_from_its_element_eV": 0.0, "heat_of_solution_at_saturation_eV": 0.23, "change_of_volume_Å3_per_solute_atom": 1.7}, "structure": {"cell": {"a": 2.677, "c": 8.337}, "sites": [["Co", "1a", 0, 0, 0], ["Ru", "1b", 0, 0, 0.5], ["Ru", "2h", "1/3", "2/3", 0.2462]], "relaxed_in": "r²SCAN", "starting_structure": "an ordered model of a disordered alloy, made by putting other elements into a structure from the Materials Project or the Crystallography Open Database and relaxing it with the learned potential PET-OMat"}, "ground_state": {"method": "r²SCAN", "program": "our DFT code", "energy_above_hull_meV_per_atom": 108, "magnetic_order": "ferromagnetic"}, "repeats": [{"of": "a solute", "report": ["Cu as a solute, by VASP in r²SCAN, with the atoms where our DFT code left them, and our DFT code's values in brackets: its heat of solution is 0.21 eV (0.23), its heat at saturation is 0.21 eV (0.23) and it changes the volume by 1.6 Å³ (1.7).", "Only the sites that gave those values were repeated. The repeat keeps the first calculation's atoms and supercell, so it doesn't show whether a lower form was missed, or test the supercell's size. It takes the first calculation's corrections for finer k-points and for the cell's swelling, its bulk modulus, and its chemical potentials as counted from the elements."], "run_times": {"this_calculation": ["Our DFT code, r²SCAN single point (4 atoms, 324 k-points, spin-polarised): 11 s on 4 vCPUs (AMD EPYC)."]}}], "notes_on_the_results": {"notes": ["Its heat of solution on Co is 0.23 eV, counted from fcc Cu (space group Fm-3m). That is for the growth of the host that favours the solute most, with a chemical potential, counted from the element at 0 K, of 0.00 eV for Co, in equilibrium with elemental Ru. It would be 0.58 eV on Ru2 and 0.97 eV on Ru1, in the growth that favours each. None of the compounds of Cu that were calculated would form first in that growth, so the heat at saturation is the same. The higher that is, the less dissolves. The host lies 108 meV per atom above its competing phases, which set the chemical potentials. Its own atoms' are on average that much higher, and one element's may be several times that, which would shift the heats.", "Relaxing moves the nearest atoms: 6 Ru by 0.01 Å outwards on average; 6 Co by 0.05 Å outwards on average. By the cell's stress and the host's bulk modulus, each atom of Cu would swell the crystal by 1.7 Å³, or 13% of a mean atom's volume. The Cu has next to no moment. It changes the crystal's net moment by −0.97 μB."]}, "run_times": {"this_property": ["Our DFT code, r²SCAN single point, 12 runs (spin-polarised): from 49 s (48 atoms, 3×3×3 k-mesh) to 5.0 min (48 atoms, 245 k-points) on 16 vCPUs (AMD EPYC), summing to 22 min.", "Our DFT code, r²SCAN relaxation in a fixed cell, 6 runs (48 atoms, 3×3×3 k-mesh, spin-polarised): from 72 s to 2.2 min (both of those: 4 steps) on 16 vCPUs (AMD EPYC), summing to 9.2 min.", "Its runs, timed or not, include those on the perfect crystal, but not any shared ones behind its elements' energies and its competing phases."]}}